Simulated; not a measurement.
{"formula": "MgZr4O9", "space_group": "C2/m", "property": "effective masses", "method": {"name": "r²SCAN without spin–orbit coupling or phonons, as the bare bands' conductivity masses, averaged over each edge's carriers at 300 K", "program": "The DFT code and BoltzTraP2 26.3.1", "known_error": "We have no test on bands as narrow as its holes', whose masses depend strongly on the functional, and whose real carriers often hop as small polarons, while in our tests the electrons' masses of 12 semiconductors were 8% off HSE06's."}, "notes": ["A carrier's mass is the harmonic mean over directions.", "The distance to the next band is the least at one k-point, among the states within 0.1 eV of the edge.", "A density-of-states mass gives the effective density of states at 300 K, and can lie under the conductivity mass where a band isn't parabolic.", "Values are capped at 50 mₑ. A heavier mass is only rough, and the interpolation's noise can make it far too light.", "Coordinates of k are in the reciprocal axes of the conventional cell.", "The remaining notes are on the crystal's structure and ground state.", "The gap in r²SCAN is typically 20 to 30% too narrow, by our tests."], "structure": {"cell": {"a": 32.286, "b": 3.423, "c": 5.978, "beta": 91.38}, "sites": [["Mg", "2a", 0, 0, 0], ["Mg", "2d", 0, 0.5, 0.5], ["Zr", "4i", 0.0793, 0, 0.679], ["Zr", "4i", 0.1874, 0, 0.3978], ["Zr", "4i", 0.2937, 0, 0.1156], ["Zr", "4i", 0.4003, 0, 0.8212], ["O", "4i", 0.0169, 0, 0.7016], ["O", "4i", 0.0653, 0, 0.0602], ["O", "4i", 0.1226, 0, 0.3966], ["O", "4i", 0.179, 0, 0.7609], ["O", "4i", 0.2289, 0, 0.1201], ["O", "4i", 0.2857, 0, 0.4776], ["O", "4i", 0.3349, 0, 0.8364], ["O", "4i", 0.3946, 0, 0.1773], ["O", "4i", 0.4391, 0, 0.5491]], "relaxed_in": "r²SCAN", "starting_structure": "a calculated one from the Alexandria database"}, "values": {"electron_mass_mₑ": 2.8, "electron_masses_by_direction_mₑ": {"along b": 1.4, "along c": 3.0, "along a": "over 50"}, "electron_density_of_states_mass_mₑ": 2.8, "effective_density_of_conduction_states_at_300_K_per_cm3": 1.2e+20, "conduction_bottom_at": "zone-boundary point k = (1, 0, −0.5)", "distance_to_the_next_conduction_band_eV": 0.36, "hole_mass_mₑ": 10, "hole_masses_by_direction_mₑ": {"along c": 5.7, "along b": 8.7, "along a": "over 50"}, "hole_density_of_states_mass_mₑ": 5.5, "effective_density_of_valence_states_at_300_K_per_cm3": 3.3e+20, "valence_top_at": "zone-boundary point k = (1, 0, 0)", "distance_to_the_next_valence_band_eV": 0.13}, "ground_state": {"method": "r²SCAN", "program": "dft", "energy_above_hull_meV_per_atom": 64, "magnetic_order": "none"}, "notes_on_the_results": {"notes": ["Electrons, whose edge lies at the zone-boundary point k = (1, 0, −0.5): 1.38 mₑ along b, 2.95 along c and 660 along a, with a harmonic mean of 2.81. Their density-of-states mass, with all bands and valleys, is 2.77 mₑ. At the edge's own wavevector, the next band lies 0.52 eV higher. Among the states within 0.1 eV of the edge, that vertical distance falls to about 0.36 eV.", "Holes, whose edge lies at the zone-boundary point k = (1, 0, 0): 5.69 mₑ along c, 8.74 along b and 270 along a, with a harmonic mean of 10.2. Their density-of-states mass, with all bands and valleys, is 5.54 mₑ. At the edge's own wavevector, the next band lies 0.25 eV lower. Among the states within 0.1 eV of the edge, that vertical distance falls to about 0.13 eV."]}, "run_times": {"this_property": ["r²SCAN single point with band energies, 4 runs (28 atoms, 49 k-points): from 14 s (bands at 57 k-points) to 33 s (bands at 320 k-points) on 16 vCPUs (AMD EPYC), summing to 96 s.", "r²SCAN single point with band energies (28 atoms, 49 k-points, bands at 1 k-point): 13 s on 4 vCPUs (AMD EPYC).", "BoltzTraP2, band interpolation and Boltzmann transport (28 atoms, 8 bands, 149 irreducible k-points): 4 s on 4 vCPUs (AMD EPYC).", "Together these used 27 vCPU-minutes."]}}